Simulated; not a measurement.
{"formula": "CaMg3Ga", "space_group": "P2_1/m", "property": "plasma frequency and Fermi velocity", "method": {"name": "r²SCAN", "program": "The DFT code and BoltzTraP2 26.3.1", "known_error": "In our tests on 28 metals, its plasma frequencies missed the measured ones by 13% in the median and were mostly too high, most of all in the magnets Fe and FeSn, at 1.7 and 2.6 times the measured."}, "notes": ["BoltzTraP2 interpolated the bands from 4730 irreducible k-points. The sums over the Fermi surface are at 300 K, without spin–orbit coupling. The plasma frequency is Drude's, unscreened. All electrons are taken to have one mean free path λ, which isn't calculated. Correlations that make electrons heavier are left out."], "values": {"plasma_frequency_eV": 3.98, "rms_fermi_velocity_1e5_m_per_s": 5.82, "resistivity_times_mean_free_path_1e-16_ohm_m2": 19.5, "lowest_plasma_frequency_eV": 3.5, "highest_plasma_frequency_eV": 4.53, "resistivity_times_mean_free_path_along_best_axis_1e-16_ohm_m2": 15.9, "resistivity_times_mean_free_path_along_worst_axis_1e-16_ohm_m2": 23.7}, "structure": {"cell": {"a": 7.377, "b": 4.363, "c": 7.978, "beta": 106.2}, "sites": [["Ca", "2e", 0.1931, 0.25, 0.1758], ["Mg", "2e", 0.092, 0.25, 0.6452], ["Mg", "2e", 0.6505, 0.25, 0.4743], ["Mg", "2e", 0.6577, 0.25, 0.1028], ["Ga", "2e", 0.4885, 0.25, 0.748]], "relaxed_in": "r²SCAN", "starting_structure": "a calculated one from the Alexandria database"}, "ground_state": {"method": "r²SCAN", "program": "dft", "energy_above_hull_meV_per_atom": 29, "magnetic_order": "none"}, "notes_on_the_results": {"notes": ["The plasma frequency is 4.53 eV along b, 3.85 at 11° from c and 3.50 at 11° from the normal to the bc plane, with a root mean square of 3.98. On their own k-mesh, these sums have 0.44 states per eV and atom at the Fermi level.", "The resistivity times λ is 15.9 × 10⁻¹⁶ Ω m² along b, 20.6 along [10−1] and 23.7 at 5° from [101], with a harmonic mean of 19.5."]}, "run_times": {"this_property": ["r²SCAN single point with band energies, 10 runs (10 atoms, 180 k-points): from 12 s (bands at 88 k-points) to 57 s (bands at 2,365 k-points) on 16 vCPUs (AMD EPYC), summing to 4.3 min.", "BoltzTraP2, band interpolation and Boltzmann transport, 4 runs (10 atoms, 7 bands): from 4 s (88 irreducible k-points) to 17 s (1,688 irreducible k-points) on 4 vCPUs (AMD EPYC), summing to 34 s.", "BoltzTraP2, band interpolation and Boltzmann transport (10 atoms, 7 bands, 4,730 irreducible k-points): 53 s on 32 vCPUs (Intel Xeon).", "Together these used 1.7 vCPU-hours."]}}